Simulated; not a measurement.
{"formula": "Sc6RhSe2", "space_group": "P-62m", "property": "orbital make-up of the electronic states", "method": {"name": "r²SCAN, with Löwdin's projections of the states", "program": "our DFT code", "known_error": "In our tests on 61 crystals, our DFT code and VASP agreed within 0.05 eV on a centre and 1 point on a share nine times in ten, but another choice of orbitals often changes a share by 10 to 60% of itself, and typically moves a centre by 0.1 eV, or by 0.3 for an early metal's d and 0.7 for a metal's p."}, "notes": ["Our DFT code projects the states on free atoms' orbitals, made orthogonal by Löwdin's method, and our own script averages over energy, so counts and shares are approximate.", "A shell's centre is the mean energy of the middle 80% of its filled states, over all its element's atoms, and its marks are the means around their 10% and 90% points. Its count includes its share of the bonds, so a formally empty shell has one too.", "Energies are from the Fermi level, and states are counted down to −12 eV, or −17 for Sc 3d and Se 4p. A shell may have gaps between its marks, so its centre is a mean and needn't be a level. Weight in a distant band can pull a mark far out, and the centre too.", "Densities of states are of both spins, and are converged to about 5%, except beside narrow peaks and in dips. Those at the Fermi level are averaged over about 0.1 eV, so beside a steep edge they take in its tail.", "The rest of the states lies in shells that aren't named, such as most elements' outer s, or in no orbital, as between the atoms. Most metals' empty p shells aren't projected on, so their neighbours' counts and shares take in part of that weight.", "The d shell of Sc is wide enough to take in part of the neighbours' states, so its weight in the filled states and at the Fermi level can be too high.", "These states are calculated without spin–orbit coupling, which would split Se 4p."], "caution": "The crystal's structure or ground state is in some doubt; see the notes after the results.", "structure": {"cell": {"a": 7.489, "c": 3.706}, "sites": [["Sc", "3f", 0.4001, 0, 0], ["Sc", "3g", 0.7494, 0, 0.5], ["Rh", "1a", 0, 0, 0], ["Se", "2d", "1/3", "2/3", 0.5]], "relaxed_in": "r²SCAN", "starting_structure": "a calculated one from the Alexandria database"}, "values": {"filled_shells": {"Sc 3d": {"electrons_per_atom": 1.9, "centre_eV": -1.63, "lower_mark_eV": -5.1, "upper_mark_eV": -0.2}, "Rh 4d": {"electrons_per_atom": 8.4, "centre_eV": -3.16, "lower_mark_eV": -3.6, "upper_mark_eV": -2.4}, "Se 4p": {"electrons_per_atom": 4.7, "centre_eV": -5.08, "lower_mark_eV": -6.1, "upper_mark_eV": -3.3}}, "states_at_the_fermi_level_per_eV_per_atom": 0.85, "mean_states_per_eV_per_atom_in_ranges_from_the_fermi_level": {"−1.5 to 0 eV": 0.73, "−0.3 to 0 eV": 1.07, "0 to 0.3 eV": 0.89, "0 to 1.5 eV": 0.89}, "shares_at_the_fermi_level_percent": {"Sc 3d": 81, "Rh 4d": 5, "Se 4p": 1, "the rest": 13}, "states_at_the_fermi_level_per_eV_per_atom_of_its_element": {"Sc 3d": 1.04, "Rh 4d": 0.39, "Se 4p": 0.046}}, "ground_state": {"method": "r²SCAN", "program": "our DFT code", "energy_above_hull_meV_per_atom": 83, "magnetic_order": "ferromagnetic", "kind_of_order_is_decided_in_this_method": false}, "notes_on_the_results": {"notes": ["Within 1.5 eV of the Fermi level the density of states, per eV and atom and averaged over about 0.1 eV, is highest (1.14) at −0.30 eV. Within 1.5 eV of the Fermi level it is lowest (0.39) at −1.30 eV.", "The remaining notes are on the crystal's structure and ground state.", "The magnetic order is undecided, since the lowest states are too close to rank with confidence. DFT often gives a metal weak moments that the real one lacks, so this one's may not be real."]}, "run_times": {"this_property": ["Our DFT code, r²SCAN single point with density of states, 2 runs (9 atoms, 1,800-point k-mesh for the density of states, spin-polarised): 62 s (360 k-points) and 80 s (1,215 k-points) on 16 vCPUs (AMD EPYC)."]}}